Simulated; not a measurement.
{"formula": "ZnInAlSe4", "space_group": "I-4", "property": "large polarons", "method": {"name": "r²SCAN+rVV10, by Fröhlich's model and Feynman's solution of it, from the band masses, the Born charges and the vibrations at Γ, with the response to a field in r²SCAN", "program": "dft", "known_error": "In our tests on six simple semiconductors and halides, the electrons' coupling lay within 20% of the value that follows from measurements in five (listed by Devreese, arXiv:cond-mat/0004497) and was half of it in CuCl (whose measured phonon we took from memory), and holes, edges of d or f bands and compounds of Pb, Bi or Po weren't tested."}, "notes": ["Spin–orbit coupling is left out. Where an edge is made of the levels of In or Se, other than s levels, it can change that carrier's mass severalfold, and the other values change with the mass.", "Masses are in electron masses, at the polar phonons' energy from each band edge, and α is the Fröhlich coupling. The model leaves out short-range forces, which can trap a carrier whatever its α.", "The remaining notes are on the crystal's structure and ground state.", "The gap in r²SCAN+rVV10 is typically 20 to 30% too narrow, by our tests."], "values": {"electron_frohlich_coupling": 0.513, "electron_polaron_binding_meV": 15, "electron_polaron_mass_m_e": 0.2, "hole_frohlich_coupling": 0.97, "hole_polaron_binding_meV": 28, "hole_polaron_mass_m_e": 0.82, "mean_longitudinal_polar_phonon_meV": 28}, "structure": {"cell": {"a": 5.711, "c": 10.931}, "sites": [["Zn", "2a", 0, 0, 0], ["In", "2b", 0, 0, 0.5], ["Al", "2c", 0, 0.5, 0.25], ["Se", "8g", 0.2337, 0.2449, 0.8614]], "relaxed_in": "r²SCAN+rVV10", "starting_structure": "a calculated one, made by putting other elements into a structure from the Materials Project or the Crystallography Open Database and relaxing it with the learned potential PET-OMat"}, "ground_state": {"method": "r²SCAN+rVV10", "program": "dft", "energy_above_hull_meV_per_atom": 0, "magnetic_order": "none"}, "notes_on_the_results": {"notes": ["ε∞ is 6.24 and ε₀ is 9.28, and 1/ε∞ − 1/ε₀, as a mean over directions, is 0.0526. The longitudinal polar modes that screen most lie between 10 and 47 meV. One mean stands for them only roughly.", "Electrons, at Γ: the conductivity mass is 0.18, and α uses ⟨√m⟩² = 0.19. Summed over the polar modes, α is 0.51, and with a mean phonon of 29 meV the length √(ħ/2mω) is 26.6 Å. The polaron is bound by 14.8 meV, and its mass is 0.20.", "Holes, at Γ: the conductivity mass is 0.68, and α uses ⟨√m⟩² = 0.67, over 2 bands. Summed over the polar modes, α is 0.97, and with a mean phonon of 28 meV the length √(ħ/2mω) is 14.2 Å. The polaron is bound by 28.0 meV, and its mass is 0.82. With the band's anisotropy, the coupling is taken to add to the polaron's mass as α = 1.08 would in a round band. By direction and band, the masses run from about 0.15 to 3.1 or more, so one mass stands for them only roughly."]}, "run_times": {"this_property": ["r²SCAN+rVV10 finite-difference Γ-point phonons with their ground state (7 atoms, 75 k-points): 93 s on 4 vCPUs (Intel Xeon 6975P-C).", "r²SCAN DFPT permittivity and Born charges with their ground state (7 atoms, 75 k-points, 7×7×7 k-mesh for the density and further k-points of its own for the field's response): 2.1 min on 4 vCPUs (Intel Xeon 6975P-C).", "r²SCAN+rVV10 single point with band energies (7 atoms, 4×4×4 k-mesh, bands at 49 k-points): 14 s on 4 vCPUs (AMD EPYC).", "Together these used 15 vCPU-minutes."]}}